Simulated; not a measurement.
{"formula": "Y4Bi2PSe", "space_group": "P2/m", "property": "relaxed structure and formation energy", "method": {"name": "r²SCAN+rVV10", "program": "dft"}, "notes": ["A learned potential took the relaxation's first steps, and DFT finished it. No distortion of lower symmetry was looked for, except any that an order of spins or orbitals brings, so the crystal may be unstable against one.", "The values with spin–orbit coupling rest on a further run, with no atom moved. All the others leave it out.", "The hull is built from a list of measured and predicted phases of these elements, in the same method. Most of those were relaxed by a learned potential and then loosely by DFT, which in a few left the potential's cell as it was.", "In our tests the cohesive energies of 22 transition metals missed by 0.4 eV per atom on average, and a compound carries its elements' errors in proportion.", "Without spin–orbit coupling, which lowers free atoms of Tl, Pb, Bi and Po, the cohesive energy is too high.", "The states at the Fermi level are averaged over about 0.1 eV.", "A label such as Y1 counts that element's sites, in the structure's order.", "Our list of phases has no other structure of this formula, so none was compared."], "structure": {"cell": {"a": 7.327, "b": 4.218, "c": 7.382, "beta": 109.26}, "sites": [["Y", "2m", 0.2335, 0, 0.725], ["Y", "2n", 0.2472, 0.5, 0.2704], ["Bi", "1a", 0, 0, 0], ["Bi", "1e", 0.5, 0.5, 0], ["P", "1f", 0, 0.5, 0.5], ["Se", "1g", 0.5, 0, 0.5]], "relaxed_in": "r²SCAN+rVV10", "before_relaxation": {"source": "a calculated one from the Alexandria database", "space_group": "P2/m", "cell": {"a": 7.347, "b": 4.237, "c": 7.454, "beta": 109.06}, "sites": [["Y", "2m", 0.2322, 0, 0.7221], ["Y", "2n", 0.2477, 0.5, 0.2729], ["Bi", "1a", 0, 0, 0], ["Bi", "1e", 0.5, 0.5, 0], ["P", "1f", 0, 0.5, 0.5], ["Se", "1g", 0.5, 0, 0.5]]}}, "values": {"formation_energy_eV_per_atom": -1.539, "energy_above_hull_meV_per_atom": 67, "cohesive_energy_eV_per_atom": 5.13, "band_gap_eV": 0.0, "states_at_fermi_level_per_eV_per_atom": 0.27, "unenhanced_sommerfeld_coefficient_mJ_per_K2_per_mol_of_atoms": 0.64, "density_g_per_cm3": 6.81, "volume_Å3_per_atom": 26.92, "magnetic_order": "none", "formation_energy_with_spin_orbit_eV_per_atom": -1.53, "band_gap_with_spin_orbit_eV": 0.0, "states_at_fermi_level_with_spin_orbit_per_eV_per_atom": 0.3, "dimensions_of_bonding": 3, "is_polar": false, "nearest_neighbours_Å": {"Y–P": 2.86, "Y–Se": 2.95, "Y–Bi": 3.05}, "neighbours": {"Y1": "2 P at 2.87 Å, 1 Se at 2.95 Å and 3 Bi (1 at 3.06 and 2 at 3.13 Å)", "Y2": "1 P at 2.86 Å, 2 Se at 2.95 Å and 3 Bi (2 at 3.05 and 1 at 3.14 Å)", "Bi1": "6 Y (4 at 3.05 and 2 at 3.06 Å) [octahedron, angles 85 to 95°]", "Bi2": "6 Y (4 at 3.13 and 2 at 3.14 Å) [octahedron, angles 85 to 95°]", "P": "6 Y (2 at 2.86 and 4 at 2.87 Å) [PY₆ octahedron, angles 86 to 94°]", "Se": "6 Y at 2.95 Å [SeY₆ octahedron, angles 85 to 95°]"}, "shortest_distances_of_other_pairs_Å": {"Y–Y": 3.9}, "lowest_mixture_of_other_formulas": [{"formula": "YBi", "space_group": "Fm-3m", "share_of_atoms": 0.5, "formation_energy_eV_per_atom": -1.141, "structure_is_from": "the Materials Project"}, {"formula": "Y2PSe", "space_group": "R-3m", "share_of_atoms": 0.5, "formation_energy_eV_per_atom": -2.07, "structure_is_by_analogy": true}], "energy_above_that_mixture_meV_per_atom": 67}, "notes_on_the_results": {"notes": ["Through its 2 P and 1 Se, Y1 shares edges with 3 Y, and corners with 9 Y (Y–P/Se–Y 92 to 180°). Through its 1 P and 2 Se, Y2 shares edges with 3 Y, and corners with 9 Y (Y–P/Se–Y 91 to 180°). That count leaves out Bi.", "The formation energy is relative to hcp Y (ferromagnetic in r²SCAN+rVV10, unlike the real metal; the moments lower that metal by about 40 meV per Y atom), rhombohedral Bi, black P (measured enthalpies usually start from red P or else from white P, which lies higher) and trigonal Se.", "No lower state came from starting with parallel spins."], "on_the_method": {"known_error": "On compounds with a large volume per atom in our tests, it missed measured formation enthalpies by 0.06 eV per atom and volumes by 1.7% on average. Its competing phases and elements may have used any of our builds. Put on one zero, their energies agreed within 0.13 meV per atom in nine of ten, but about one magnetic run in fifty ended in another state."}}, "run_times": {"relaxation_and_ground_state": ["The learned potential PET-MAD, first guess at the structure, which DFT may not use (8 atoms): 13 s on 4 vCPUs (AMD EPYC).", "r²SCAN+rVV10 single point, 2 runs (8 atoms): 13 s (144 k-points, light settings) and 14 s (48 k-points, spin-polarised) on 4 vCPUs (AMD EPYC).", "r²SCAN+rVV10 single point, 3 runs (8 atoms): from 8 s (144 k-points, spin-polarised, light settings) to 13 s (420 k-points) on 16 vCPUs (AMD EPYC), summing to 29 s.", "r²SCAN+rVV10 relaxation (8 atoms, 168 k-points, 5 steps): 11 s on 16 vCPUs (AMD EPYC).", "r²SCAN+rVV10 single point with band energies (8 atoms, 224 k-points, bands at 299 k-points): 13 s on 16 vCPUs (AMD EPYC).", "r²SCAN+rVV10 single point with density of states (8 atoms, 96 k-points, 768-point k-mesh for the density of states): 9 s on 16 vCPUs (AMD EPYC).", "r²SCAN+rVV10+SOC single point with density of states (8 atoms, 96 k-points, 768-point k-mesh for the density of states): 39 s on 16 vCPUs (AMD EPYC).", "Together these used 30 vCPU-minutes."]}}